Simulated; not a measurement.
{"material": "amorphous Zr₅₁Bi₄₉ oxide", "nominal_atomic_percent": {"Bi": 17.79, "O": 63.7, "Zr": 18.51}, "how_its_cells_were_made": "The learned potential PET-MAD-S 1.6 cooled 6 melts of about 101 atoms (starting temperature 4000 to 4400 K) at 87 to 97 K/ps, with its pressure corrected to DFT's, to 45% of their starting temperature, and then to 300 K in a few ps. VASP, in r²SCAN+rVV10 without spin, then relaxed each glass's atoms and volume at 0 K. Springs kept the hot anions from pairing. So fast a quench leaves more disorder than a real glass has, and the composition may really crystallise or unmix.", "cell": "Number 6 of 6. One cell's values scatter about the glass's.", "atoms_in_the_cell": {"Bi": 18, "O": 63, "Zr": 18}, "structure": {"method": "A learned potential's quench, last relaxed in r²SCAN+rVV10 by our DFT code.", "cubic_cell_side_angstrom": 11.394, "positions_angstrom": {"Bi": [[3.68, 2.07, 1.95], [6.29, 3.67, 4.73], [6.83, 9.93, 5.94], [0.81, 1.32, 6.8], [2.64, 4.19, 5.5], [6.62, 11.03, 2.58], [0.33, 9.63, 9.68], [10.05, 4.78, 4.66], [5.99, 9.03, 11.27], [1.14, 4.9, 8.67], [3.86, 10.69, 8.55], [8.16, 11.08, 9.32], [4.56, 5.62, 1.86], [0.6, 2.57, 2.99], [11.1, 7.1, 1.49], [2.58, 7.39, 10.68], [2.94, 2.06, 9.88], [2.73, 9.42, 1.93]], "O": [[7.77, 5.54, 4.69], [9.09, 0.24, 2.27], [0.32, 5.5, 0.14], [10.62, 11.08, 10.94], [4.83, 5.9, 3.9], [9.96, 6.61, 3.7], [9.02, 5.07, 7.2], [9.87, 10.63, 5.56], [5.72, 4.41, 10.68], [4.51, 8.35, 2.35], [4.95, 3.59, 2.46], [9.08, 5.97, 0.99], [8.87, 8.5, 2.06], [0.87, 0.84, 8.88], [6.93, 8.21, 3.99], [5.73, 7.64, 6.42], [6.98, 3.22, 8.83], [10.34, 2.4, 0.72], [3.74, 6.04, 8.09], [8.99, 1.64, 9.72], [2.08, 7.45, 1.37], [2.51, 2.14, 4.68], [8.33, 2.57, 3.96], [4.63, 0.54, 2.99], [7.34, 0.11, 4.52], [6.58, 6.1, 1.6], [7.65, 2.72, 6.38], [0.42, 8.88, 5.46], [1.47, 1.97, 0.01], [4.65, 7.19, 10.55], [10.1, 2.21, 6.94], [1.37, 5.86, 6.5], [8.86, 4.92, 9.91], [10.74, 8.51, 11.24], [4.94, 10.01, 4.75], [2.96, 9.45, 11.13], [0.0, 9.83, 2.37], [5.12, 1.93, 5.6], [2.96, 7.89, 4.94], [10.17, 10.19, 8.36], [7.84, 0.35, 7.13], [6.51, 6.17, 8.67], [7.98, 3.56, 0.55], [7.44, 7.72, 10.74], [2.7, 0.03, 6.83], [3.21, 8.69, 7.95], [2.89, 4.18, 9.76], [8.56, 7.9, 6.69], [0.28, 8.04, 7.95], [10.2, 3.86, 2.66], [4.51, 2.67, 8.18], [5.23, 11.19, 7.02], [5.7, 9.38, 9.14], [10.92, 3.48, 9.5], [7.83, 10.38, 0.12], [6.26, 0.87, 9.51], [0.96, 4.31, 4.2], [10.88, 1.27, 4.29], [4.54, 1.97, 0.0], [6.86, 1.45, 1.39], [1.62, 3.29, 7.26], [2.04, 10.99, 4.15], [5.85, 4.71, 6.64]], "Zr": [[0.14, 10.55, 4.18], [5.02, 7.59, 8.31], [3.81, 0.38, 5.13], [10.06, 4.4, 0.09], [1.84, 7.78, 6.54], [6.18, 1.71, 7.43], [9.62, 10.05, 1.09], [10.21, 8.96, 6.78], [8.7, 2.22, 2.01], [7.35, 5.78, 10.96], [5.03, 4.53, 8.65], [11.11, 1.56, 10.42], [7.43, 6.17, 6.68], [4.86, 7.9, 4.34], [8.93, 1.24, 5.48], [6.52, 2.45, 10.88], [8.03, 6.93, 2.94], [8.97, 3.4, 8.28]]}}, "density": {"method": "The volume that VASP's r²SCAN+rVV10 gave after the learned potential's quench.", "known_error": "It was 4% from the measured density (root mean square) in 45 oxide glasses and dense films.", "g_per_cm3": 7.2}, "thermal_conductivity": {"method": "Calculated by the harmonic theory of Allen and Feldman, in r²SCAN+rVV10 without spin, by our plane-wave PAW DFT code. That relaxed the cell's atoms again at its volume, to 0.003 eV/Å, and found its force constants by perturbation theory, at 500 eV and Γ. They were interpolated to 4×4×4 wavevectors, with the long-ranged forces of the Born charges. A mode's diffusivity sums its couplings to the others by the heat flux, and we gave that sum's delta function a Gaussian's standard deviation of 0.95 meV, which is four spacings of the lower half of the modes. The modes have Bose–Einstein statistics, and the structure is frozen at every temperature. Anharmonicity, the long free paths of sound waves, any electrons' heat and a film's interfaces are left out.", "known_error": "It usually reads low, and it failed its check on films. For about 55 bulk oxide glasses at room temperature, it gave a median 0.8 of the measured value, and 0.65 to 1.1 for eight in ten. About a quarter of those were measured as diffusivities, which we multiplied by our own heat capacities. For 19 oxide and nitride films the median was 0.8 too, but that range was 0.5 to 1.6, and it predicted the changes between one laboratory's films no better than assuming none. In–Zn and In–Ga–Zn oxides read 0.45 to 0.75, and no oxide of Hf or Zr could be checked. Other temperatures are nearly unchecked, and the cold values can be much lower still, as Si₃N₄'s was at 100 K.", "cautions": ["Some of these results are doubtful; see the notes after them."], "at_300_k_w_per_m_k": 0.68, "along_x_y_and_z_at_300_k_w_per_m_k": [0.685, 0.702, 0.653], "by_temperature_w_per_m_k": {"100 K": 0.344, "150 K": 0.475, "200 K": 0.57, "250 K": 0.635, "300 K": 0.68, "400 K": 0.735, "500 K": 0.764, "600 K": 0.781}, "notes_on_the_results": {"cautions": ["In this cell, some interpolated modes away from Γ are imaginary, and are left out."]}}, "dielectric_response": {"method": "Perturbation theory in r²SCAN+rVV10 by our DFT code, on a shifted 2×2×2 mesh, with the ions' part from the harmonic modes at Γ. One soft mode can dominate that part in a cell.", "known_error": "These weren't themselves checked against measurements. In 356 oxide cells both constants were a median 2% above those of a method in VASP, whose static constant erred by about 25% against measured oxides. That one was 1.6 to 1.8 times too high for five of nine films with much La or Zr, and only 0.4 to 0.6 of the four highest measured constants, those of Nb₂O₅, SrTa₂O₆, LaLuO₃ and a bismuth borate.", "electronic_dielectric_constant": 5.1, "static_dielectric_constant": 27.1, "mean_born_charges_e": {"Bi": 4.07, "O": -2.67, "Zr": 5.27}}, "run_times": ["r²SCAN+rVV10 relaxation, perturbation theory with a field and Allen–Feldman sums in our DFT code (99 atoms): 821 s on 16 vCPUs (AMD EPYC)."]}